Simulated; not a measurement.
{"formula": "CsBr2F", "space_group": "P4/mmm", "property": "infrared spectrum", "method": {"name": "r²SCAN+rVV10, from the harmonic vibrations at Γ and the Born charges, with the response to a field in r²SCAN", "program": "dft", "known_error": "In our tests of r²SCAN on 200 measured infrared and Raman lines of 41 crystals, half of the frequencies were within 1.6% and nine in ten within 7%, soft ones worst, but no intensity was compared with a measurement."}, "notes": ["By symmetry, the optical modes are A1g + Eg, seen in Raman spectra alone; and 2A2u + 2Eu, seen in infrared spectra alone.", "Only a few kinds of bond are examined in naming a mode's motion, so it may also stretch others.", "The lines are at their harmonic, transverse frequencies, and a negative one is imaginary. Stability away from Γ wasn't calculated. Intensities are areas, averaged over directions and for a mole of the formula as it's written. A relative one has the largest as 100, and is null where symmetry forbids the line. Brackets give the direction of the field that is absorbed. Only the main shares of the kinetic energy are given.", "The remaining notes are on the crystal's structure and ground state.", "The gap of a halide in r²SCAN+rVV10 is typically 25 to 35% too narrow, by our tests."], "caution": "Some of these results are doubtful; see the notes after them.", "structure": {"cell": {"a": 4.199, "c": 7.296}, "sites": [["Cs", "1a", 0, 0, 0], ["Br", "2h", 0.5, 0.5, 0.3378], ["F", "1c", 0.5, 0.5, 0]], "relaxed_in": "r²SCAN+rVV10", "starting_structure": "a calculated one from the Materials Project"}, "values": {"infrared_active_lines": 4, "strongest_line_cm-1": null, "its_intensity_km_per_mol": null, "total_intensity_km_per_mol": 1402, "highest_polar_longitudinal_frequency_cm-1": 298, "lines": [{"frequency_cm-1": -34, "symmetry": "A2u (∥ c)", "relative_intensity": 100, "raman_active": false, "kinetic_energy": "F 94%"}, {"frequency_cm-1": 56, "symmetry": "Eu (⊥ c)", "relative_intensity": 0, "raman_active": false, "kinetic_energy": "Cs 49%, Br 48%"}, {"frequency_cm-1": 60, "symmetry": "A2u (∥ c)", "relative_intensity": 2, "raman_active": false, "kinetic_energy": "Cs 54%, Br 46%"}, {"frequency_cm-1": 103, "symmetry": "Eg", "relative_intensity": null, "raman_active": true, "kinetic_energy": "Br 100%", "motion": "turns Br₂ groups"}, {"frequency_cm-1": 161, "symmetry": "Eu (⊥ c)", "relative_intensity": 10, "raman_active": false, "kinetic_energy": "F 91%"}, {"frequency_cm-1": 280, "symmetry": "A1g", "relative_intensity": null, "raman_active": true, "kinetic_energy": "Br 100%", "motion": "stretches Br–Br"}]}, "ground_state": {"method": "r²SCAN+rVV10", "program": "dft", "energy_above_hull_meV_per_atom": 11, "magnetic_order": "none"}, "notes_on_the_results": {"notes": ["The mode at 34i cm⁻¹ would give the strongest line if its frequency were real.", "The Born charges, as means over directions and each element's atoms, are 1.43 for Cs, 0.42 for Br and −2.27 for F. A line's dipole needn't follow from the mean Born charges, since their principal values run from −0.24 to 1.73 for Br and from −4.79 to −1.00 for F."]}, "run_times": {"this_property": ["r²SCAN+rVV10 finite-difference Γ-point phonons with their ground state (4 atoms, 128 k-points): 11 s on 16 vCPUs (AMD EPYC).", "r²SCAN DFPT permittivity and Born charges with their ground state (4 atoms, 128 k-points, 864-point k-mesh for the density and further k-points of its own for the field's response): 61 s on 4 vCPUs (AMD EPYC).", "Together these used 7.0 vCPU-minutes."]}}